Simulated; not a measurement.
{"formula": "LiGaSe2", "space_group": "Pna2_1", "property": "phonon spectrum", "method": {"name": "harmonic phonons by finite displacements in r²SCAN", "program": "The DFT code for the forces and phonopy 4.13 for the interpolation, with our own scripts for the force constants and sums", "known_error": "In our tests of r²SCAN on insulators without moments, the highest optical frequency at Γ, without any longitudinal shift, was typically 1.3% from the measured one (91 crystals) and the entropy at 298 K 1.2% (62), with nine in ten within about 6 and 4%, but one soft polar mode was 30% too low."}, "notes": ["The force constants are from frozen waves at 8 distinct wavevectors, on a superlattice that is at least 13 Å across.", "The LO–TO splitting is from Born charges and ε∞ found by perturbation theory with r²SCAN.", "The optical frequencies at Γ are without the shift of the longitudinal modes.", "The sums over the modes are given whether or not the crystal survives to each temperature, and leave out anharmonicity and thermal expansion.", "An instability between the calculated wavevectors could be missed, as could a weak one to a uniform strain.", "The Debye temperature is that of a Debye spectrum with the same mean frequency, and can lie far from the usual one, which rests on the sound waves.", "The dispersion's lines are in the reciprocal axes of the conventional cell, and run from Γ up to the wave that doubles the primitive cell. A point with * is interpolated, which is least sure for the lowest branches, and can make a real mode imaginary. At ζ = 0 the longitudinal modes have their shift for that direction.", "Wavevectors q are in the reciprocal axes of the conventional cell.", "The remaining notes are on the crystal's structure and ground state.", "The gap in r²SCAN is typically 20 to 30% too narrow, by our tests."], "structure": {"cell": {"a": 6.878, "b": 8.278, "c": 6.591}, "sites": [["Li", "4a", 0.0875, 0.1218, 0], ["Ga", "4a", 0.0729, 0.626, 0.0032], ["Se", "4a", 0.0662, 0.6184, 0.3704], ["Se", "4a", 0.0937, 0.1346, 0.3871]], "relaxed_in": "r²SCAN", "starting_structure": "a measured one from the Crystallography Open Database"}, "values": {"has_imaginary_modes": false, "highest_frequency_cm-1": 368, "optical_frequencies_at_gamma_cm-1": [54, 57, 58, 74, 74, 85, 85, 88, 88, 98, 101, 104, 111, 113, 125, 126, 128, 165, 173, 188, 206, 235, 236, 237, 237, 238, 242, 245, 246, 248, 249, 253, 260, 314, 314, 319, 326, 328, 329, 331, 335, 337, 338, 345, 353], "highest_longitudinal_frequency_at_gamma_cm-1": 368, "frequencies_at_zone_boundary_cm-1": {"q = (0, 1/2, 0)": [42, 42, 44, 44, 61, 61, 72, 72, 92, 92, 94, 94, 98, 98, 105, 105, 116, 116, 121, 121, 165, 165, 196, 196, 234, 234, 238, 238, 241, 241, 242, 242, 251, 251, 265, 265, 314, 314, 322, 322, 331, 331, 337, 337, 338, 338, 360, 360], "q = (0, 0, 1/2)": [42, 42, 46, 46, 64, 64, 65, 65, 72, 72, 81, 81, 97, 97, 104, 104, 112, 112, 135, 135, 174, 174, 197, 197, 235, 235, 237, 237, 243, 243, 253, 253, 255, 255, 257, 257, 320, 320, 321, 321, 336, 336, 336, 336, 353, 353, 355, 355], "q = (1/2, 0, 0)": [44, 44, 47, 47, 55, 55, 70, 70, 83, 83, 91, 91, 96, 96, 103, 103, 111, 111, 127, 127, 170, 170, 195, 195, 236, 236, 239, 239, 242, 242, 250, 250, 251, 251, 261, 261, 314, 314, 323, 323, 329, 329, 331, 331, 344, 344, 361, 361], "q = (1/2, 1/2, 0)": [47, 47, 50, 50, 69, 69, 76, 76, 87, 87, 89, 89, 96, 96, 105, 105, 116, 116, 117, 117, 163, 163, 196, 196, 236, 236, 238, 238, 242, 242, 243, 243, 251, 251, 265, 265, 313, 313, 321, 321, 330, 330, 333, 333, 341, 341, 361, 361], "q = (0, 1/2, 1/2)": [51, 51, 53, 53, 60, 60, 73, 73, 78, 78, 88, 88, 99, 99, 102, 102, 113, 113, 126, 126, 168, 168, 197, 197, 234, 234, 238, 238, 240, 240, 249, 249, 254, 254, 263, 263, 318, 318, 323, 323, 334, 334, 336, 336, 347, 347, 360, 360], "q = (1/2, 0, 1/2)": [56, 56, 56, 56, 72, 72, 72, 72, 74, 74, 74, 74, 90, 90, 90, 90, 120, 120, 120, 120, 186, 186, 186, 186, 236, 236, 236, 236, 250, 250, 250, 250, 256, 256, 256, 256, 319, 319, 319, 319, 339, 339, 339, 339, 356, 356, 356, 356], "q = (1/2, 1/2, 1/2)": [58, 58, 60, 60, 67, 67, 69, 69, 82, 82, 85, 85, 94, 94, 96, 96, 116, 116, 119, 119, 179, 179, 184, 184, 234, 234, 238, 238, 247, 247, 247, 247, 258, 258, 261, 261, 317, 317, 320, 320, 337, 337, 338, 338, 354, 354, 355, 355]}, "dispersion_cm-1": {"(ζ, 0, 0)": {"ζ = 0": [0, 0, 0, 54, 57, 58, 74, 74, 85, 85, 88, 88, 101, 101, 104, 111, 113, 125, 127, 128, 165, 173, 188, 206, 235, 237, 237, 238, 242, 245, 246, 248, 249, 253, 254, 265, 314, 314, 319, 326, 329, 331, 331, 335, 338, 345, 353, 363], "ζ = 1/4*": [23, 26, 44, 55, 57, 65, 72, 73, 75, 79, 89, 89, 93, 96, 106, 111, 112, 120, 127, 129, 168, 171, 190, 203, 236, 236, 238, 239, 243, 244, 247, 249, 251, 253, 255, 264, 314, 314, 320, 327, 329, 329, 332, 332, 341, 344, 357, 363], "ζ = 1/2": [44, 44, 47, 47, 55, 55, 70, 70, 83, 83, 91, 91, 96, 96, 103, 103, 111, 111, 127, 127, 170, 170, 195, 195, 236, 236, 239, 239, 242, 242, 250, 250, 251, 251, 261, 261, 314, 314, 323, 323, 329, 329, 331, 331, 344, 344, 361, 361]}, "(0, ζ, 0)": {"ζ = 0": [0, 0, 0, 54, 57, 58, 74, 74, 85, 85, 88, 88, 98, 101, 104, 111, 114, 125, 126, 128, 165, 173, 188, 206, 235, 236, 237, 237, 241, 242, 245, 246, 248, 253, 260, 264, 314, 314, 324, 326, 328, 329, 335, 337, 338, 342, 353, 368], "ζ = 1/4*": [22, 22, 36, 56, 56, 64, 72, 73, 80, 88, 93, 93, 99, 102, 104, 107, 114, 121, 123, 126, 164, 170, 191, 202, 234, 235, 237, 239, 242, 242, 243, 244, 249, 252, 262, 265, 314, 314, 323, 324, 327, 333, 335, 338, 338, 340, 354, 366], "ζ = 1/2": [42, 42, 44, 44, 61, 61, 72, 72, 92, 92, 94, 94, 98, 98, 105, 105, 116, 116, 121, 121, 165, 165, 196, 196, 234, 234, 238, 238, 241, 241, 242, 242, 251, 251, 265, 265, 314, 314, 322, 322, 331, 331, 337, 337, 338, 338, 360, 360]}, "(0, 0, ζ)": {"ζ = 0": [0, 0, 0, 54, 57, 58, 74, 74, 85, 85, 88, 88, 98, 101, 104, 113, 113, 125, 126, 128, 165, 173, 188, 206, 235, 236, 237, 238, 242, 245, 245, 246, 249, 253, 260, 260, 314, 318, 319, 328, 329, 331, 335, 337, 338, 345, 353, 358], "ζ = 1/4*": [24, 26, 49, 54, 55, 62, 69, 74, 74, 74, 78, 92, 98, 99, 103, 104, 105, 128, 131, 132, 169, 181, 182, 204, 235, 236, 237, 240, 240, 245, 249, 250, 253, 254, 258, 259, 316, 319, 321, 323, 332, 333, 337, 337, 345, 348, 354, 358], "ζ = 1/2": [42, 42, 46, 46, 64, 64, 65, 65, 72, 72, 81, 81, 97, 97, 104, 104, 112, 112, 135, 135, 174, 174, 197, 197, 235, 235, 237, 237, 243, 243, 253, 253, 255, 255, 257, 257, 320, 320, 321, 321, 336, 336, 336, 336, 353, 353, 355, 355]}}, "density_of_states": {"bin_width_cm-1": 20, "percent_of_modes": [0, 2, 7, 11, 10, 8, 4, 0, 4, 4, 0, 8, 14, 3, 0, 4, 12, 7, 1]}, "mean_frequency_cm-1": 195, "mean_frequency_by_element_cm-1": {"Li": 319, "Ga": 177, "Se": 142}, "debye_temperature_of_the_mean_frequency_K": 375, "widest_gap_cm-1": 47, "branch_groups": [{"branches": 20, "range_cm-1": [0, 135], "kinetic_energy_percent": {"Se": 71, "Ga": 25}}, {"branches": 4, "range_cm-1": [163, 206], "kinetic_energy_percent": {"Se": 92}}, {"branches": 12, "range_cm-1": [233, 266], "kinetic_energy_percent": {"Ga": 54, "Se": 45}}, {"branches": 12, "range_cm-1": [313, 368], "kinetic_energy_percent": {"Li": 92}}], "zero_point_energy_meV_per_atom": 36.3, "vibrational_free_energy_meV_per_atom": {"50 K": 36, "100 K": 32, "200 K": 13, "298 K": -16, "600 K": -146, "1000 K": -377}, "vibrational_entropy_J_per_K_mol_atoms": {"50 K": 4.3, "100 K": 11.5, "200 K": 23.6, "298 K": 32.3, "600 K": 48.9, "1000 K": 61.5}, "isochoric_heat_capacity_J_per_K_mol_atoms": {"50 K": 7.2, "100 K": 14.0, "200 K": 20.6, "298 K": 22.8, "600 K": 24.4, "1000 K": 24.7}, "isochoric_specific_heat_at_298_K_J_per_g_K": 0.388, "mean_on_site_force_constant_N_per_m": {"Li": 43, "Ga": 159, "Se": 123}, "rms_displacement_along_one_axis_at_298_K_Å": {"Li": 0.152, "Ga": 0.109, "Se": 0.114}, "rms_displacement_along_one_axis_at_0_K_Å": {"Li": 0.094, "Ga": 0.045, "Se": 0.046}, "rms_displacement_by_axis_at_298_K_Å": {"Li": {"a": 0.154, "b": 0.149, "c": 0.155}, "Ga": {"a": 0.107, "b": 0.11, "c": 0.109}, "Se": {"a": 0.117, "b": 0.112, "c": 0.112}}}, "measured": ["Measured: heat capacity 96.2 J/(mol K) (295 K, calorimetry)."], "ground_state": {"method": "r²SCAN", "program": "dft", "energy_above_hull_meV_per_atom": 0, "magnetic_order": "none"}, "notes_on_the_results": {"notes": ["The zone's boundary is listed only where a wave doubles the cell. The softest mode there has 65% of its kinetic energy on Se and 33% on Ga."]}, "run_times": {"this_property": ["r²SCAN single point (16 atoms, 4×4×4 k-mesh): 33 s on 4 vCPUs (AMD EPYC).", "r²SCAN single point, 108 runs: from 8 s (16 atoms, 4×4×4 k-mesh) to 36 s (32 atoms, 32 k-points) on 16 vCPUs (AMD EPYC), summing to 43 min.", "r²SCAN DFPT permittivity and Born charges with their ground state (16 atoms, 48 k-points, further k-points of its own for the field's response): 26 s on 16 vCPUs (AMD EPYC).", "phonopy, phonon spectrum and thermal properties from given force constants (16 atoms): 4 s on 4 vCPUs (AMD EPYC).", "phonopy, phonon density of states from given force constants (16 atoms): 2 s on 4 vCPUs (AMD EPYC).", "phonopy, phonon dispersion from given force constants (16 atoms): 1 s on 4 vCPUs (AMD EPYC).", "Together these used 12 vCPU-hours."]}}